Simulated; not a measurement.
{"property": "binding of a point defect to a dislocation", "host": "GaAs", "host_structure": "zinc-blende", "dislocation": "perfect 60° dislocation", "burgers_vector": "1/2⟨110⟩, 4.01 Å long", "line": "⟨110⟩", "glide_plane": "{111}", "core": "As core", "form": "glide set, with a 5/7 ring and a single period (rings as seen along the line)", "defect": "interstitial H", "series": ["Interstitials at the perfect 60° dislocation (As core) in GaAs, by defect", "Interstitial H at the dislocations of GaAs, by dislocation"], "definition": "The defect's energy in the perfect crystal less that at its best place found at the core, each over the same cell without it, so that a positive value means attraction. The defect is defined by the atoms added and removed, and may take any shape. The main value has the Fermi level at the middle of each method's own gap, and on each side the charge that HSE06 makes stable there, among those found. The cores' own bands keep their filling.", "cell": "A periodic cell of 576 atoms, 16.0 Å long along the line, has two straight dislocations of opposite sign. Each lies 20 Å from the nearest other, and the cell was strained to cancel its mean stress, except along the line. They were begun undissociated, and the cell is too small for widely split partials. The two cores are chemically unlike, and can carry opposite charges, which shifts each one's electrostatic potential. One dislocation takes the defect.", "method": "Plane-wave PAW DFT in our DFT code, at 0 K, with no vibrations or spin–orbit coupling. Every run has a cutoff of 330 eV (the middle of its fade, and below the program's default for many elements), with our DFT code's larger frozen core for As, and Gaussian smearing of 0.01 eV. r²SCAN relaxed the structures, at its own lattice. The values in HSE06 and a dielectric-dependent r²SCAN hybrid (8.6% exact exchange, which is 1/ε∞ in r²SCAN) are single points on those. Each supercell's energy follows our DFT code's search for lower electronic states, magnetic ones included. The reference is a perfect supercell of 576 atoms with the same length along the line. Forces are under 0.02 eV/Å, at the k-point (¼, ¼, ¼). Charged cells have Kumagai and Oba's correction, with r²SCAN's static permittivity (a mean of 13.7), and the two cells are aligned by the potential at the atoms farthest from the cores. A charge counts only where our own test finds its carriers bound to the defect, and not spread through the cell or along a core. A carrier that only a hybrid's own relaxation would trap is missed.", "search": "At the core the learned potential PET-MAD made 96 relaxations, from unlike hollows and other places and from random leaps. At each charge of the main search another learned potential relaxed 76 starts. DFT relaxed 16 structures: the lowest of those, and at other charges its own lowest and some with a bond opened. The perfect crystal was searched likewise, with 9 in DFT.", "known_errors": "This kind of calculation missed its small check against measurements. In Si, r²SCAN binds neutral O 44% and neutral B 90% more strongly than measured, and neutral Au 53% more weakly, though measurements average over sites. A weaker check of sites, mostly against images of nitride alloys, passed with 9 of 10: in eight cases in GaN, AlN and diamond (four from one experiment) r²SCAN puts the solute on the observed side of the core, as its size alone would, and in GaN it picks the dislocation that gathers more Al, but not the one that gathers more Mg. Binding energies in other hosts, and the charge levels, are unchecked. In 15 repeats, a cell with 1.8 times the atoms changed r²SCAN's binding by 0.025 eV (3%) on average, and by up to 0.08 eV (20%) for a charged dopant in GaAs. In 5, a longer line changed it by 0.016 eV (1%) on average. In 29 random cases, two searches from different seeds, one twice as wide and neither with exchanges of atoms, gave main values within 0.05 eV in 25. For a vacancy and an interstitial in SiC they differed by 0.6 and 0.7 eV (19 and 66%). In 6 cases the energy at some charge differed by over 0.1 eV, so the other charges and the levels are less sure. On 67 bindings in 14 semiconductors, r²SCAN in VASP differed by 0.024 eV (2%) on average, and at most by 0.18 eV (43%), for Cu in InP. That leaves out five in which VASP ended in another spin state, and those in which it gave no value. In 58 tests of r²SCAN, PBEsol and RPBE on small cells, these settings gave forces within 0.5% of those at 600 eV with the default cores.", "doubts": ["A charged defect's binding here includes the electrostatic potential of a charged line, which depends on the distance to the other core, and in a real crystal on its screening."], "charge": {"at_the_core": 1, "in_the_perfect_crystal": 1}, "binding_energy_eV": {"r²SCAN": 1.34, "HSE06": 1.4, "dielectric-dependent r²SCAN hybrid": 1.39}, "agreement": "All find attraction. They span 0.06 eV, or 4% of their mean size.", "by_charge": {"+3": {"r²SCAN at the core": "leaves holes in a band", "r²SCAN in the perfect crystal": "not calculated"}, "+1": {"r²SCAN at the core": "1 As at 1.52 Å, 0.0 μB", "r²SCAN in the perfect crystal": "1 As + 1 Ga at 1.54–1.85 Å, 0.0 μB", "binding_eV": {"r²SCAN": 1.34, "HSE06": 1.4}}, "0": {"r²SCAN at the core": "leaves electrons in a band", "r²SCAN in the perfect crystal": "1 Ga + 1 As at 1.66–1.72 Å, 1.0 μB, and metastable, as freeing carriers to a band gains 0.14 eV"}, "−1": {"r²SCAN at the core": "1 As at 1.50 Å, 0.0 μB, but not stable while the clean core is neutral, so the core itself may hold these carriers", "r²SCAN in the perfect crystal": "1 Ga at 1.65 Å, 0.0 μB"}, "−3": {"r²SCAN at the core": "leaves electrons in a band", "r²SCAN in the perfect crystal": "not calculated"}}, "charge_levels": {"about": "Transitions between the charges that count, in eV above the perfect crystal's valence edge, so with no shallow, hydrogen-like ones. HSE06 has only the charges that r²SCAN makes stable in or near its gap, at the core or in the crystal. The core's are given only within the window in which the clean core stays neutral, as judged by the clean array's bands and by opening or forming a bond to trap two carriers, with like trials of one. Here it's narrowed by a deeper trap, which separate runs found by relaxing a guest's charged form without the guest.", "r²SCAN": {"crystal's_gap": 0.96, "in_the_perfect_crystal": {"+1/−1": 0.7}, "window": [0.16, 0.72], "at_the_core": "none found", "binding_eV_with_the_Fermi_level_at_the_window's_ends": [1.34, 1.31]}, "HSE06": {"crystal's_gap": 1.36, "in_the_perfect_crystal": {"+1/−1": 0.92}, "window": [0.39, 1.08], "at_the_core": "none found", "binding_eV_with_the_Fermi_level_at_the_window's_ends": [1.4, 1.07]}}, "by_place": {"about": "r²SCAN's binding at each unlike place that it relaxed, with the charge +1 there and in the perfect crystal.", "columns": ["x from the core's middle (Å)", "y", "the clean site's volume (% over the crystal's)", "nearest atoms", "binding (eV)"], "rows": [[0.4, 0.0, -0.9, "1 As at 1.52 Å", 1.34], [-3.7, -0.2, -1.7, "1 As at 1.51 Å", 0.95], [3.5, -0.3, 0.8, "1 As at 1.52 Å", 0.91], [1.0, -1.0, 0.3, "1 As at 1.52 Å", 0.85], [-3.5, -0.4, -1.2, "1 As at 1.52 Å", 0.09]]}, "structures_in_r²SCAN": {"about": "Of the main states. Atoms are given in Å from the guest, with z along the line, and at the core y normal to {111}. The crystal's nearest neighbours are 2.45 Å apart. An interstitial's clean site is the six nearest atoms of the clean cell. A Löwdin charge depends on its basis, and suits only a comparison of the two places.", "clean_core": {"period_ang": 4.01, "in_8.02_ang_of_line": {"rings_of_3_4_5_or_7_atoms": {"5": 2, "7": 6}, "atoms_without_their_four_usual_neighbours": {"As bonded to 1 As and 2 Ga": 2, "As bonded to 1 As and 3 Ga": 2}}, "shortest_and_longest_bonds_ang": {"Ga–As": [2.38, 2.63], "As–As": [2.46, 2.46]}, "least_and_greatest_bond_angle_deg": [83, 137]}, "at_the_core": {"ang_from_the_core's_middle": 0.4, "side": "level with its middle", "clean_site's_Voronoi_volume_percent_over_the_crystal's": -0.9, "electron's_potential_energy_at_the_clean_site_over_the_far_atoms'_eV": 0.11, "nearest_atoms": "1 As at 1.52 Å", "host_atoms_that_moved_over_0.3_bonds": 0, "Lowdin_charge_e": 0.02, "moment_added_to_the_cell_muB": 0.0, "charge_correction_eV": 0.05, "atoms": ["H 0.00 0.00 0.00", "As 0.30 -0.56 -1.38", "As -1.90 -0.47 1.80", "Ga -2.83 0.63 -0.19", "As -2.00 -0.47 -2.21", "Ga 2.38 0.64 -1.85", "As 0.21 -0.37 3.08", "Ga 0.72 -2.93 -0.91", "Ga 2.23 0.53 2.17", "As 3.51 -0.26 0.27", "As -2.11 3.02 -0.16", "Ga 0.43 3.75 -0.01", "As 1.75 2.99 2.02", "As 1.74 3.03 -1.98", "Ga -2.48 -2.84 1.49", "As -1.50 -3.74 -0.57", "As 1.83 -3.59 1.11", "Ga 0.71 -2.75 3.12"]}, "in_the_perfect_crystal": {"nearest_atoms": "1 As + 1 Ga at 1.54–1.85 Å", "host_atoms_that_moved_over_0.3_bonds": 0, "Lowdin_charge_e": -0.03, "moment_added_to_the_cell_muB": 0.0, "charge_correction_eV": 0.06, "atoms": ["H 0.00 0.00 0.00", "As 0.00 1.54 0.00", "Ga 0.00 -1.85 0.00", "Ga -1.21 2.04 2.09", "Ga -1.21 2.04 -2.10", "Ga 2.42 2.04 0.00", "As 1.19 -2.18 2.06", "As -2.38 -2.18 0.00", "As 1.19 -2.18 -2.06", "As 0.01 1.15 4.02", "As -3.48 1.15 2.00", "As 3.48 1.15 2.01", "As -3.48 1.15 -2.01", "As 0.01 1.15 -4.02", "As 3.48 1.15 -2.01", "Ga -0.03 -1.31 4.03", "Ga -3.48 -1.31 2.03", "Ga 3.50 -1.31 1.99", "Ga -0.03 -1.31 -4.03", "Ga -3.48 -1.31 -2.04", "Ga 3.50 -1.31 -1.99"]}}, "run_times": ["r²SCAN relaxation of the host alone in the dipole's cell, with a search for lower electronic states, in our DFT code (576 atoms): 45 s on one H200.", "a search of a defect's sites and shapes, with the learned potential PET-MAD, 2 runs (576 atoms): 313 to 547 s each on 16 vCPUs (AMD EPYC, Intel Xeon).", "r²SCAN relaxation of the defect in the dipole's cell, with a search for lower electronic states, in our DFT code, 16 runs (577 atoms): 50 to 108 s each on one H100.", "relaxations with a learned potential, and not DFT, 10 runs (577 atoms): 15 to 27 s each on one shared H100.", "r²SCAN relaxation of the host after the guest has left, in the dipole's cell, with a search for lower electronic states, in our DFT code (576 atoms): 59 s on one H100.", "HSE06 single point of the defect in the dipole's cell, with a search for lower electronic states, in our DFT code, 2 runs (577 atoms): 100 to 103 s each on one H100.", "HSE06 single point of the host alone in the dipole's cell, with a search for lower electronic states, in our DFT code (576 atoms): 92 s on one H200.", "r²SCAN relaxation of carriers that the clean core traps, in the dipole's cell, with a search for lower electronic states, in our DFT code (576 atoms): 54 s on one H200.", "r²SCAN relaxation of carriers that the clean core traps, in the dipole's cell, with a search for lower electronic states, in our DFT code, 7 runs (576 atoms): 51 to 119 s each on one H100.", "dielectric-dependent r²SCAN hybrid single point of the defect in the dipole's cell, with a search for lower electronic states, in our DFT code (577 atoms): 134 s on one H100.", "dielectric-dependent r²SCAN hybrid single point of the host alone in the dipole's cell, with a search for lower electronic states, in our DFT code (576 atoms): 111 s on one H200.", "r²SCAN relaxation of the host alone in the perfect supercell, with a search for lower electronic states, in our DFT code (576 atoms): 41 s on one H100.", "r²SCAN relaxation of the defect in the perfect supercell, with a search for lower electronic states, in our DFT code, 9 runs (577 atoms): 47 to 97 s each on one H100.", "HSE06 single point of the defect in the perfect supercell, with a search for lower electronic states, in our DFT code, 2 runs (577 atoms): 98 to 100 s each on one H100.", "HSE06 single point of the host alone in the perfect supercell, with a search for lower electronic states, in our DFT code (576 atoms): 87 s on one H200.", "dielectric-dependent r²SCAN hybrid single point of the defect in the perfect supercell, with a search for lower electronic states, in our DFT code (577 atoms): 127 s on one H100.", "dielectric-dependent r²SCAN hybrid single point of the host alone in the perfect supercell, with a search for lower electronic states, in our DFT code (576 atoms): 114 s on one H200."]}